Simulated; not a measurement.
{"formula": "NaZn3(H2AsO4)(AsO4)2", "space_group": "C2/c", "property": "refractive index and optical absorption", "method": {"name": "r²SCAN by independent particles, moved to HSE06's gap, without excitons, local fields, phonons or spin–orbit coupling", "program": "dft", "known_error": "In our tests on 54 crystals with direct gaps over 1.2 eV, it missed the refractive index measured below the gap by 3% on average, while Abbe numbers were about a quarter too high, and absorption near the edge was often only half the measured."}, "notes": ["The remaining notes are on the crystal's structure and ground state.", "The gap in r²SCAN is typically 20 to 30% too narrow, by our tests."], "structure": {"cell": {"a": 12.019, "b": 12.341, "c": 6.763, "beta": 112.65}, "sites": [["Na", "4e", 0, 0.0137, 0.25], ["Zn", "4e", 0, 0.2877, 0.25], ["Zn", "8f", 0.2028, 0.1589, 0.1159], ["H", "8f", 0.1101, 0.482, 0.7952], ["As", "4e", 0, 0.6896, 0.25], ["As", "8f", 0.2219, 0.1157, 0.6151], ["O", "8f", 0.0334, 0.2381, 0.9752], ["O", "8f", 0.1157, 0.3967, 0.7675], ["O", "8f", 0.1299, 0.4086, 0.3332], ["O", "8f", 0.1482, 0.0028, 0.0973], ["O", "8f", 0.1511, 0.1769, 0.374], ["O", "8f", 0.211, 0.1905, 0.8161]], "relaxed_in": "r²SCAN", "starting_structure": "a calculated one from the Materials Cloud three-dimensional crystals database, as copied in the data set Massive Atomic Diversity"}, "values": {"refractive_index_at_long_wavelengths": 1.76, "electronic_permittivity": 3.1, "refractive_index_at_589_nm": 1.78, "refractive_index_at_589_nm_by_polarisation": {"at 38° from a": 1.77, "at 15° from c": 1.77, "along b": 1.8}, "birefringence_at_long_wavelengths": 0.035, "birefringence_at_589_nm": 0.036, "abbe_number": 49, "onset_of_direct_absorption_at_1_per_μm_eV": 5.18, "onset_above_band_gap_eV": 0.56, "onset_of_direct_absorption_at_10_per_μm_eV": 6.1, "direct_absorption_at_589_nm_per_μm": 0, "efficiency_of_an_ideal_solar_cell_0.5_μm_thick_by_direct_absorption_percent": 0.0}, "measured": ["Measured: refractive index 1.753 (at 589 nm, middle principal value).", "Measured: refractive index 1.778 (o'danielite, at 589 nm, greatest principal value, natural sample with 2.9% MgO).", "Measured: refractive index 1.778 (at 589 nm, greatest principal value).", "Measured: refractive index 1.753 (o'danielite, at 589 nm, middle principal value, natural sample with 2.9% MgO).", "Measured: refractive index 1.745 (at 589 nm, least principal value)."], "ground_state": {"method": "r²SCAN", "program": "dft", "energy_above_hull_meV_per_atom": 0, "magnetic_order": "none"}, "notes_on_the_results": {"notes": ["Every transition is moved up by 1.33 eV, which makes the least direct gap 4.81 eV, as in HSE06. The band gap in HSE06 is 4.61 eV, and without phonons nothing is absorbed between the two.", "The transition across r²SCAN's least direct gap, at Γ, is weak: its Kane energy 2|p|²/m is 0.27 eV, as a mean over polarisations. That is summed over the 2 transitions within about 0.03 eV of the lowest. The first transition at that point whose mean Kane energy is 1 eV or more lies 0.77 eV higher.", "Direct absorption that is under 1 per μm, but can still matter in a thick piece, begins at the least direct gap of 4.81 eV.", "Some polarisation reaches 1 per μm at 5.13 eV, and at 5.32 eV all of them do, a spread of 0.19 eV. The first polarisation lies along b and the last along c, 90° apart.", "Up to 12 eV, the mean ε₂, smoothed by 0.1 eV, has peaks of 2.1 at 8.1 eV and 3.4 at 11.3 eV.", "The onsets share the error of HSE06's gap. In our tests on crystals other than halides to which it gave 4 to 6 eV, HSE06 missed 14 measured band gaps by 0.4 eV on average, nearly always too narrow, and 28 edges of absorption by as much, either way."]}, "run_times": {"this_property": ["HSE06 single point with band energies (42 atoms, 12 k-points, bands at 4 k-points): 34 s on 16 vCPUs (AMD EPYC).", "r²SCAN single point with independent-particle optics (42 atoms, 36 k-points, 272 bands, k·p interpolation between the k-points): 67 s on 16 vCPUs (AMD EPYC).", "r²SCAN single point with independent-particle optics (42 atoms, 36 k-points, 1 k-point for the optics, 61 empty bands): 20 s on 16 vCPUs (AMD EPYC).", "Together these used 32 vCPU-minutes."]}}